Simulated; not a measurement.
{"material": "amorphous Si₁₁As₈Te₈₁", "family": "selector and phase-change alloys", "design": {"base": "Te", "second": "As", "second_percent": 8, "third": "Si", "third_percent": 11, "fourth": null, "fourth_percent": 0}, "nominal_atomic_percent": {"As": 8.0, "Si": 11.0, "Te": 81.0}, "method": "One cell of this glass, which learned potentials quenched from the melt and DFT then relaxed. One cell's values scatter about the glass's. The melts were cooled under a load, which was chosen to bring six trial glasses near their measured densities. So fast a quench leaves more disorder than a real glass has, and the composition may really crystallise or unmix. VASP then calculated the cells in r²SCAN+rVV10 at one k-point, without spin. A cell counts as relaxed if no force is over 0.15 eV/Å. A learned potential proposes how the ions follow a strain or a field, and directions in which it slides are pinned. That can leave one cell's modulus a fifth too high. The moduli are Voigt's averages, an upper bound. Neighbours are counted within 0.4 Å of the sum of their covalent radii but not across four-membered rings, and their means are over the atoms. The mean bond length averages each kind of bond's median. The formation energy is from the elements' crystals and molecules, whose runs had their own cutoff and k-meshes, with no correction. The electrons' responses are plain r²SCAN's. The spectrum is of independent electrons on a finer mesh, with the empty bands raised by HSE06's shift. Tauc's line is fitted where α is 100,000 to 400,000 per cm. The index is at 1550 nm, from that spectrum alone. The index leaves out the defects' absorption, below the Tauc gap or under 0.25 eV in r²SCAN. A nearly gapless cell's index can be a fifth from the others'.", "check_against_measurements": {"summary": "Against measurements on chalcogenide films and glasses, this method's mean error, and its root-mean-square error in a change, were: density 3% low and 4% (32 cases, and 1 with no value); Young's modulus 14% low and 20% (32 cases); index 7% high and 11% (18 cases); dielectric constant κ 4% high and 24% (8 cases, and 2 with no value); Tauc gap 22% low and 29% (27 cases). Over amorphous materials of all sorts, they were 1% high and 2% for 50 bond lengths, and 1% high and 13% for 53 coordination numbers. Between like materials the Tauc gap did no better than predicting no change. There were too few cases to judge dielectric constant κ. No formation energy or thermal conductivity was compared.", "properties": {"density": {"bar": "met", "least_change_taken_as_resolved": "10%"}, "Young's modulus": {"bar": "missed, with an error in a change of 20%, against a bar of 13% and 44% for predicting no change", "least_change_taken_as_resolved": "22%"}, "refractive index": {"bar": "missed, with an error in a change of 11%, against a bar of 3.5% and 22% for predicting no change", "least_change_taken_as_resolved": "13%"}, "mean bond length": {"bar": "missed, with an error in a change of 2.7% among films, against a bar of 2% and 22% for predicting no change", "least_change_taken_as_resolved": "4%"}, "mean coordination number": {"bar": "missed, with an error in a change of 13% (15% among films), against a bar of 10% and 69% for predicting no change", "least_change_taken_as_resolved": "17%"}}, "failed": {"Tauc gap, between like materials": "an error in a change of 29%, against a bar of 9% and 24% for predicting no change"}}, "atoms_in_the_cell": {"As": 8, "Si": 11, "Te": 81}, "density_g_per_cm3": 5.217, "youngs_modulus_gpa": 16.712, "mean_coordination": 2.42, "mean_bond_length_angstrom": 2.697, "formation_energy_ev_per_atom": 0.08, "bulk_modulus_gpa": 14.65, "shear_modulus_gpa": 6.379, "failures": [], "structure_from_the_learned_potential": {"cubic_cell_side_angstrom": 15.172, "positions_angstrom": {"As": [[9.817, 14.307, 1.914], [6.019, 2.398, 10.778], [10.266, 13.196, 4.103], [11.469, 4.199, 9.429], [1.49, 10.677, 7.798], [4.867, 7.569, 9.329], [15.148, 11.088, 5.852], [15.076, 4.297, 7.361]], "Si": [[0.394, 5.57, 5.46], [12.409, 6.516, 12.156], [0.796, 8.406, 7.74], [0.448, 4.927, 0.355], [1.812, 2.896, 7.092], [8.777, 5.354, 4.667], [7.623, 7.818, 6.838], [2.112, 1.645, 9.873], [6.715, 14.241, 3.69], [1.29, 4.132, 3.867], [1.229, 14.996, 12.794]], "Te": [[14.653, 2.523, 3.15], [2.248, 7.142, 6.083], [13.037, 3.083, 6.238], [10.176, 3.219, 11.504], [7.596, 1.186, 9.1], [9.87, 6.711, 6.509], [11.833, 9.318, 14.404], [14.467, 11.972, 13.019], [1.344, 13.065, 11.212], [13.536, 6.817, 4.739], [0.598, 13.172, 2.535], [8.33, 14.316, 5.639], [10.037, 9.88, 12.162], [12.314, 14.695, 4.748], [7.085, 6.636, 3.271], [3.748, 15.011, 10.534], [2.924, 3.43, 13.404], [13.489, 8.125, 7.263], [12.349, 13.215, 10.899], [10.532, 13.998, 8.903], [4.75, 4.049, 0.333], [11.912, 0.827, 1.906], [3.85, 13.226, 1.93], [13.618, 9.548, 1.856], [7.002, 12.911, 14.254], [1.684, 9.307, 2.909], [3.244, 3.04, 5.015], [10.352, 1.384, 14.738], [7.613, 9.922, 5.406], [7.379, 12.262, 2.272], [1.056, 13.402, 5.225], [7.189, 1.313, 12.918], [11.877, 4.966, 14.133], [13.918, 8.46, 12.695], [3.92, 12.101, 14.204], [6.814, 1.274, 2.445], [4.383, 9.962, 2.838], [1.38, 5.812, 13.378], [9.333, 1.87, 4.477], [9.977, 10.635, 6.632], [13.337, 12.441, 7.25], [7.353, 9.649, 13.739], [3.706, 0.219, 13.456], [2.173, 5.632, 2.056], [4.92, 12.675, 7.509], [10.315, 7.224, 10.97], [7.443, 3.597, 5.848], [11.099, 9.065, 3.435], [7.26, 4.643, 10.261], [3.295, 9.16, 10.799], [5.791, 6.257, 6.152], [5.299, 6.154, 11.528], [7.296, 8.596, 9.245], [1.061, 0.615, 7.836], [11.976, 1.254, 12.512], [3.828, 10.154, 6.691], [4.117, 0.832, 1.405], [4.425, 13.971, 4.713], [8.941, 11.758, 8.968], [5.11, 11.767, 10.37], [13.298, 10.873, 9.568], [0.43, 1.993, 11.728], [9.031, 6.785, 1.112], [7.299, 3.639, 14.438], [0.929, 10.262, 0.387], [9.769, 12.856, 13.388], [3.159, 3.772, 9.056], [1.157, 7.445, 10.058], [7.35, 6.886, 13.952], [9.395, 9.595, 1.347], [4.637, 9.566, 0.024], [10.475, 4.202, 3.252], [5.529, 0.601, 7.384], [13.461, 6.037, 0.981], [13.197, 12.102, 3.163], [7.111, 13.423, 11.378], [11.228, 12.509, 0.599], [0.583, 2.378, 0.579], [14.586, 14.39, 14.446], [13.714, 5.095, 10.532], [12.386, 1.869, 8.619]]}}, "structure_relaxed_by_dft": {"cubic_cell_side_angstrom": 15.296, "positions_angstrom": {"As": [[9.902, 14.273, 1.907], [6.118, 2.477, 10.727], [10.335, 13.188, 4.136], [11.575, 4.101, 9.479], [1.762, 10.787, 7.828], [5.011, 7.767, 9.231], [0.048, 11.123, 6.012], [15.178, 4.268, 7.332]], "Si": [[0.373, 5.671, 5.518], [12.548, 6.549, 12.138], [0.977, 8.52, 7.859], [0.447, 5.019, 0.251], [1.856, 2.957, 7.017], [8.807, 5.346, 4.683], [7.784, 7.935, 6.831], [2.21, 1.659, 9.866], [6.818, 14.395, 3.784], [1.23, 4.317, 3.813], [1.238, 15.211, 12.884]], "Te": [[14.768, 2.656, 3.044], [2.315, 7.147, 6.182], [13.146, 3.052, 6.198], [10.328, 3.012, 11.538], [7.708, 1.09, 9.171], [9.961, 6.697, 6.517], [11.802, 9.326, 14.321], [14.501, 12.231, 13.215], [1.312, 13.155, 11.465], [13.773, 7.19, 4.918], [14.44, 13.339, 3.031], [8.526, 14.501, 5.664], [10.073, 9.863, 12.077], [12.446, 14.697, 4.808], [7.019, 6.638, 3.423], [3.848, 15.208, 10.716], [2.985, 3.506, 13.481], [13.761, 8.228, 7.501], [12.407, 13.365, 11.12], [10.689, 14.177, 8.991], [4.776, 4.053, 0.33], [11.883, 0.796, 1.909], [3.789, 13.424, 2.106], [13.771, 9.415, 1.688], [7.077, 13.015, 14.502], [1.754, 9.524, 3.34], [3.229, 3.219, 4.905], [10.46, 1.446, 14.853], [7.891, 10.044, 5.406], [7.378, 12.364, 2.366], [1.145, 13.246, 4.908], [7.112, 1.408, 12.989], [11.966, 4.947, 14.071], [14.001, 8.536, 12.707], [3.922, 12.277, 14.62], [6.988, 1.223, 2.433], [4.451, 10.168, 3.143], [1.388, 5.873, 13.395], [9.591, 1.92, 4.311], [10.106, 10.703, 6.888], [13.663, 12.592, 7.456], [7.43, 9.706, 13.662], [3.654, 0.302, 13.642], [2.057, 5.868, 2.014], [5.144, 12.734, 7.564], [10.462, 7.287, 10.893], [7.716, 3.412, 5.865], [10.983, 8.577, 3.137], [7.399, 4.69, 10.204], [3.568, 9.394, 10.786], [5.924, 6.376, 6.203], [5.398, 6.208, 11.37], [7.447, 8.743, 9.219], [1.278, 0.603, 7.751], [12.2, 1.155, 12.689], [4.043, 10.119, 6.689], [4.188, 0.811, 1.513], [4.553, 14.286, 4.895], [8.981, 12.0, 9.106], [5.235, 11.978, 10.489], [13.525, 11.078, 9.785], [0.466, 2.036, 11.671], [8.826, 6.744, 0.982], [7.337, 3.652, 14.58], [0.748, 11.13, 1.277], [9.812, 12.904, 13.527], [3.172, 3.832, 9.001], [1.37, 7.663, 10.21], [7.266, 6.992, 13.774], [9.284, 9.536, 1.066], [4.624, 9.761, 0.343], [10.507, 4.338, 3.121], [5.397, 0.373, 7.801], [13.506, 6.013, 0.814], [12.517, 10.95, 3.677], [7.236, 13.626, 11.634], [11.213, 12.356, 0.632], [0.715, 2.473, 0.531], [14.709, 14.704, 14.594], [13.815, 5.136, 10.468], [12.574, 1.845, 8.604]]}}, "run_times": ["melt and quench on a learned NEP in LAMMPS, and an anneal on PET-MAD-S 1.6, 6 runs (100 atoms): 785 to 2,412 s each on 4 vCPUs (AMD EPYC).", "r²SCAN+rVV10 relaxation in VASP, 6 runs (100 atoms): 1,087 to 3,372 s each on 16 vCPUs (AMD EPYC).", "a step, with no result, 4 runs: 130 to 13,209 s each on 16 vCPUs (AMD EPYC).", "r²SCAN+rVV10 elastic constants in VASP, 6 runs (100 atoms): 1,066 to 2,605 s each on 16 vCPUs (AMD EPYC, Intel Xeon).", "HSE06 levels in VASP, 4 runs (100 atoms): 177 to 293 s each on 16 vCPUs (AMD EPYC, Intel Xeon).", "r²SCAN optical spectrum in VASP, 4 runs (100 atoms): 564 to 883 s each on 16 vCPUs (AMD EPYC, Intel Xeon)."]}